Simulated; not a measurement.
{"formula": "AlCrNbO6", "space_group": "P4_2nm", "property": "Bader charges", "method": {"name": "r²SCAN+U (U = 1 eV on Cr), with Bader's analysis of the density", "program": "our DFT code", "known_error": "In our tests on over 100 crystals, our DFT code's and VASP's mean charges of an element differed by 0.01 e in the median, and by about 0.3 e at most, in perchlorates, where our DFT code's match a calculation with all the electrons."}, "notes": ["A Bader charge is not an oxidation state: in a salt it's usually smaller, and in an alloy it also counts how the atoms share the space.", "Our own script averages the atoms' charges, and gives any maximum of the density on a bond between two like atoms of a non-metal or metalloid to those atoms.", "The remaining notes are on the crystal's structure and ground state.", "r²SCAN+U can choose the wrong magnetic order, or give one to a crystal that really has none."], "values": {"mean_charges_e": {"Al": 2.6, "Cr": 2.12, "Nb": 2.93, "O": -1.27}, "mean_basin_volumes_Å3": {"Al": 3.2, "Cr": 6.8, "Nb": 8.8, "O": 11.9}}, "structure": {"cell": {"a": 4.517, "c": 8.835}, "sites": [["Al", "2a", 0, 0, 0], ["Cr", "2a", 0, 0, 0.3311], ["Nb", "2a", 0, 0, 0.6613], ["O", "4c", 0.1901, 0.1901, 0.1656], ["O", "4c", 0.2021, 0.2021, 0.8377], ["O", "4c", 0.2031, 0.2031, 0.4977]], "relaxed_in": "r²SCAN+U (U = 1 eV on Cr)", "starting_structure": "a calculated one from the Alexandria database"}, "ground_state": {"method": "r²SCAN+U", "program": "our DFT code", "energy_above_hull_meV_per_atom": 71, "magnetic_order": "ferromagnetic"}, "notes_on_the_results": {"notes": ["The remaining notes are on the crystal's structure and ground state.", "In our tests on oxides of tetravalent or pentavalent Cr, so narrow a gap in r²SCAN with a U was typically a quarter of HSE06's. So it may be several times too narrow, though the only one that we could set against measurement was too wide."]}, "run_times": {"this_property": ["Our DFT code, r²SCAN+U single point with Bader charges (18 atoms, 256 k-points, spin-polarised): 24 s on 16 vCPUs (AMD EPYC)."]}}